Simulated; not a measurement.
{"formula": "Rb2Tl3GaBr6", "space_group": "C2/m", "property": "Bader charges", "method": {"name": "r²SCAN+rVV10, with Bader's analysis of the density", "program": "our DFT code", "known_error": "In our tests on over 100 crystals, our DFT code's and VASP's mean charges of an element differed by 0.01 e in the median, and by about 0.3 e at most, in perchlorates, where our DFT code's match a calculation with all the electrons."}, "notes": ["A Bader charge is not an oxidation state: in a salt it's usually smaller, and in an alloy it also counts how the atoms share the space.", "Our own script averages the atoms' charges, and gives any maximum of the density on a bond between two like atoms of a non-metal or metalloid to those atoms.", "The values leave out spin–orbit coupling.", "The remaining notes are on the crystal's structure and ground state.", "Without spin–orbit coupling, the gap in r²SCAN+rVV10 of a halide of Tl or Pb is typically about 10% too narrow.", "With spin–orbit coupling a gap in r²SCAN+rVV10 is usually too narrow, so it needn't be nearer the real one than the gap without."], "values": {"mean_charges_e": {"Rb": 0.83, "Tl": 0.67, "Ga": 0.67, "Br": -0.72}, "mean_basin_volumes_Å3": {"Rb": 28.4, "Tl": 33.6, "Ga": 26.3, "Br": 41.8}}, "structure": {"cell": {"a": 20.388, "b": 4.684, "c": 9.372, "beta": 103.35}, "sites": [["Rb", "4i", 0.3367, 0, 0.1693], ["Tl", "2a", 0, 0, 0], ["Tl", "4i", 0.3305, 0, 0.6612], ["Ga", "2c", 0, 0, 0.5], ["Br", "4i", 0.1572, 0, 0.5745], ["Br", "4i", 0.1656, 0, 0.0887], ["Br", "4i", 0.4947, 0, 0.736]], "relaxed_in": "r²SCAN+rVV10", "starting_structure": "a calculated one from the Alexandria database"}, "ground_state": {"method": "r²SCAN+rVV10", "program": "our DFT code", "energy_above_hull_meV_per_atom": 74, "magnetic_order": "none"}, "run_times": {"this_property": ["Our DFT code, r²SCAN+rVV10 single point with Bader charges (12 atoms, 96 k-points): 18 s on 16 vCPUs (Intel Xeon)."]}}